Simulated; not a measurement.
{"formula": "KVF6", "space_group": "R-3", "property": "effective masses", "method": {"name": "r²SCAN without spin–orbit coupling or phonons, as the bare bands' conductivity masses, averaged over each edge's carriers at 300 K", "program": "The DFT code and BoltzTraP2 26.3.1"}, "notes": ["A carrier's mass is the harmonic mean over directions.", "The distance to the next band is the least at one k-point, among the states within 0.1 eV of the edge.", "Coordinates of k are in the reciprocal axes of the conventional cell.", "The remaining notes are on the crystal's structure and ground state.", "The gap of a halide in r²SCAN is typically 25 to 35% too narrow, by our tests."], "caution": "Some of these results are doubtful; see the notes after them.", "values": {"electron_mass_mₑ": 29, "electron_masses_by_direction_mₑ": {"in the ab plane": 26, "along c": 34}, "electron_density_of_states_mass_mₑ": 33, "effective_density_of_conduction_states_at_300_K_per_cm3": 4.7e+21, "conduction_bottom_at": "zone-boundary point k = (0.5, 0.5, 0)", "distance_to_the_next_conduction_band_eV": 0.0, "hole_mass_mₑ": 9.0, "hole_masses_by_direction_mₑ": {"in the ab plane": 7.6, "along c": 15}, "hole_density_of_states_mass_mₑ": 8.7, "effective_density_of_valence_states_at_300_K_per_cm3": 6.5e+20, "valence_top_at": "Γ", "distance_to_the_next_valence_band_eV": 0.11}, "structure": {"cell": {"a": 7.319, "c": 7.202}, "sites": [["K", "3a", 0, 0, 0], ["V", "3b", 0, 0, 0.5], ["F", "18f", 0.0702, 0.2228, 0.6449]], "relaxed_in": "r²SCAN", "starting_structure": "a calculated one from the Open Quantum Materials Database"}, "ground_state": {"method": "r²SCAN", "program": "dft", "energy_above_hull_meV_per_atom": 0, "magnetic_order": "none"}, "notes_on_the_results": {"notes": ["A check of the slopes at some points suggests that the interpolation makes the electrons about 8% too heavy."], "on_the_method": {"known_error": "We have no test on bands as narrow as its electrons' and holes', whose masses depend strongly on the functional, and whose real carriers often hop as small polarons."}}, "run_times": {"this_property": ["r²SCAN single point with band energies, 2 runs (8 atoms, 100 k-points): 9 s (bands at 96 k-points) and 16 s (bands at 197 k-points) on 4 vCPUs (Intel Xeon).", "r²SCAN single point with band energies, 2 runs (8 atoms, 100 k-points, bands at 320 k-points): 4 s each on 16 vCPUs (AMD EPYC).", "BoltzTraP2, band interpolation and Boltzmann transport (8 atoms, 8 bands, 253 irreducible k-points): 11 s on 4 vCPUs (Intel Xeon).", "Together these used 4.5 vCPU-minutes."]}}